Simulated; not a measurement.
{"defect": "interstitial O", "stack": "monoclinic HfO₂(001) between TiN(111) electrodes", "series": ["Interstitial O, in a stack of monoclinic HfO₂(001) between TiN(111) electrodes, by its depth", "Interstitial O inside the electrode, for monoclinic HfO₂ between electrodes, by the electrode"], "model": "The clean cell has 356 atoms and an area of 159 Å², with sides of 15.3 and 10.4 Å. It repeats the electrode and the oxide with no vacuum, so it's a shorted capacitor with two interfaces, whose outer planes of metal are 18.3 Å apart. The electrode is 7 atomic planes of rock-salt TiN(111), ending in Ti. It's strained by +2.5% and 0.0% in the plane, to fit the oxide, which has r²SCAN's lattice. The oxide has its exact formula, with no further oxygen for the electrode. From interface 1 to 2, its planes of 12 cations have 12, 24, 24, 24, 24, 24 and 12 O atoms before, between and after them. The learned potential PET-MAD annealed its faces from 2200 K, with springs that kept the electrode whole and the layers from mixing. r²SCAN took the lowest of 3 such stacks, tried 28 local disturbances on it (none of the last round lowered it by over 0.06 eV), and relaxed its atoms and period. It is one model, and a real interface has many structures.", "method": "Plane-wave PAW DFT, with waves that fade out about a cutoff of 510 eV and end at 561, a shifted 2×2×1 k-mesh and 0.2 eV of Gaussian smearing, extrapolated to none. The meta-GGA r²SCAN relaxed all the atoms. The screened hybrid HSE06, the meta-GGA LAK and the GGA PBEsol are single points on its structures. Each functional's last run had a search for lower electronic states, and a free spin unless a note says otherwise. A hybrid gives the oxide the widest gap of these, and is the least suited to the metal. The learned potential PET-MAD tried it in 14 voids of this region, and relaxed 26 more starts around the best. r²SCAN relaxed 3 of the resulting forms. Before r²SCAN's lowest form was chosen, another learned potential relaxed 64 distortions of the best so far, and r²SCAN relaxed 3 of the new forms that it gave. The lattice is the clean stack's. Every formation energy includes r²SCAN's step to a 4×4×1 mesh, which is +0.00 eV. The oxide's band edges are its bulk's in the same functional, lined up by the potential at its inner atoms. The cell is neutral, so any charge on the defect comes from the electrodes, whose Fermi level sets it. Every value is for this cell's 6.3 × 10¹³ defects per cm², with no correction to a lone defect. Inside the oxide that density favours smaller charges, lowers a positive defect's levels and raises a negative one's. No value has vibrations or temperature.", "known_errors": "Against 10 measured barriers for electrons, in stacks with stoichiometric interfaces, HSE06 was 1.34 eV off on average (42% of their size), mostly too low. That failed our check, as it did no better between like cases than predicting no change. Against 8 measured barriers for electrons, in stacks with oxidised interfaces, HSE06 was 0.80 eV off on average (25% of their size), mostly too low. That failed our check, as it did no better between like cases than predicting no change. A defect's shift of the barrier had the measured sign in 9 of 9 cases in HSE06, as a median over sites, though 7 of those medians were under 0.1 eV. No formation energy or size of a shift was checked. Where this model's barriers differ from a real gate's, a defect inside the oxide can take another charge there, and its energy differs by about its charge times that. In r²SCAN, doubling the cell's area (at one k-point) lowered the formation energies of charged defects inside the oxide by 0.07 to 0.21 eV in HfO₂ (four cases, averaging 3.5% of their mean size) and by 0.4 to 0.5 eV in SiO₂ (three, 23%). It moved two in amorphous Al₂O₃ by −0.1 and +0.7 eV, the second of which had rebuilt the small cell's glass, and two at an interface by up to 0.06 eV. A harder search, from other random starts, agreed within 0.02 eV in 22 of 23 sampled cases, and lowered one O vacancy in a glass by 1.4 eV (23%). Both used only PET-MAD. Further starts from another learned potential lowered 5 of 50 cases by over 0.1 eV, by a median of 0.4 eV (19%) and up to 4.8, and the method says whether this case had those. No search annealed, so a lower form can still be missed, above all in a glass.", "notes": ["It's only metastable here: a relaxation in which the atom left this region gave a lower formation energy, of about −4.12 eV in r²SCAN.", "In PBEsol the oxide's inner atoms hold a little charge at the Fermi level, in the tails of the electrode's states or in states of their own.", "In HSE06 the spins of far atoms differ from the clean stack's, which adds noise to that energy."], "conventions": "A formation energy exchanges atoms with O₂ molecules. Edges and peaks count from the Fermi level, and the near atoms' places from the defect, with z rising through the oxide from interface 1 to 2. The barrier runs from the Fermi level to the oxide's conduction edge. The bands' shift fades towards a far electrode because the two are shorted. The barrier's shift follows that of the bands back to the nearer interface, and a positive one raises the electrode's effective work function.", "formation_energy_eV": {"HSE06": 0.18, "LAK": 0.12, "r²SCAN": -0.08, "PBEsol": -0.16}, "electron_barrier_of_the_clean_interface_eV": {"HSE06": 0.73, "LAK": 0.58, "r²SCAN": 0.5, "PBEsol": 0.34}, "shift_of_that_barrier_eV": {"HSE06": 0.01, "LAK": 0.01, "r²SCAN": 0.01, "PBEsol": 0.01}, "agreement_of_the_functionals": {"formation_energy": "opposite signs, with a spread of 0.34 eV", "shift_of_the_barrier": "within 0.02 eV of zero in all, with a spread of 0.00 eV"}, "relaxed_structure": {"r²SCAN": {"bonds_angstrom": {"O357": {"Ti92": 2.18, "Ti55": 2.21, "Ti97": 2.23, "Ti50": 2.26, "Ti93": 2.26, "Ti54": 2.27}}, "new_bonds_between_host_atoms_angstrom": {"N75–Ti94": 2.21, "N75–N115": 1.46, "N75–Ti132": 2.18, "N115–Hf155": 2.14}, "broken_bonds_angstrom": {"Ti50–N75": 4.85, "Ti54–N75": 4.88, "Ti55–N75": 3.76, "N75–Ti92": 3.68, "Ti93–N115": 3.39, "Ti94–N115": 3.29, "Ti97–N115": 3.09}, "largest_move_of_a_host_atom_angstrom": {"within 5 Å": 3.02, "beyond": 0.37}, "near_atoms_angstrom": {"O357": [0.0, 0.0, 0.0], "Ti92": [-0.03, -1.79, 1.25], "Ti55": [-0.03, 1.8, -1.28], "Ti97": [1.64, 0.89, 1.22], "Ti50": [-1.61, -0.92, -1.29], "Ti93": [-1.67, 0.86, 1.26], "Ti54": [1.59, -0.9, -1.35], "N114": [1.52, -0.85, 2.39], "N33": [-1.54, 0.86, -2.4], "N75": [0.0, 1.68, 2.48], "N72": [-1.53, 2.57, 0.0], "N74": [1.52, -2.58, -0.06], "N76": [1.53, 2.58, -0.04], "N32": [-0.01, -1.78, -2.45], "N70": [-1.55, -2.61, -0.03], "N110": [-1.63, -0.95, 2.39], "N79": [3.05, 0.01, -0.08]}}}, "other_minima_without_the_electronic_search": {"r²SCAN": [{"eV_higher": 0.81, "bonded_to": "six Ti"}, {"eV_higher": 2.03, "bonded_to": "three Ti and one N"}, {"eV_higher": 2.13, "bonded_to": "three Ti and one N"}]}, "electrons": {"HSE06": {"oxide_edges_nearest_the_defect_in_the_clean_stack_eV": {"valence": -4.95, "conduction": 0.73}, "bader_charges": {"O357": -1.49, "Ti92": 1.83, "Ti55": 1.85, "Ti97": 1.87, "Ti50": 1.79, "Ti93": 1.8, "Ti54": 1.86}, "their_changes_from_the_clean_stack": {"Ti92": -0.04, "Ti55": -0.01, "Ti97": -0.01, "Ti50": -0.03, "Ti93": -0.06, "Ti54": -0.03}, "spin_on_the_near_atoms_muB": 0.1, "shift_of_the_oxide's_bands_eV_by_distance_from_that_interface": {"4 Å": 0.02, "6 Å": 0.01, "9 Å": 0.01, "12 Å": 0.01, "14 Å": 0.01}}, "LAK": {"oxide_edges_nearest_the_defect_in_the_clean_stack_eV": {"valence": -4.22, "conduction": 0.58}, "bader_charges": {"O357": -1.48, "Ti92": 1.85, "Ti55": 1.86, "Ti97": 1.89, "Ti50": 1.82, "Ti93": 1.83, "Ti54": 1.88}, "their_changes_from_the_clean_stack": {"Ti92": -0.03, "Ti55": -0.01, "Ti97": -0.02, "Ti50": -0.03, "Ti93": -0.04, "Ti54": -0.03}, "spin_on_the_near_atoms_muB": 0.01, "shift_of_the_oxide's_bands_eV_by_distance_from_that_interface": {"4 Å": 0.02, "6 Å": 0.01, "9 Å": 0.01, "12 Å": 0.0, "14 Å": 0.01}}, "r²SCAN": {"oxide_edges_nearest_the_defect_in_the_clean_stack_eV": {"valence": -4.09, "conduction": 0.5}, "bader_charges": {"O357": -1.46, "Ti92": 1.79, "Ti55": 1.8, "Ti97": 1.83, "Ti50": 1.76, "Ti93": 1.77, "Ti54": 1.82}, "their_changes_from_the_clean_stack": {"Ti92": -0.03, "Ti55": -0.01, "Ti97": -0.01, "Ti50": -0.03, "Ti93": -0.04, "Ti54": -0.02}, "spin_on_the_near_atoms_muB": 0.01, "shift_of_the_oxide's_bands_eV_by_distance_from_that_interface": {"4 Å": 0.01, "6 Å": 0.01, "9 Å": 0.0, "12 Å": 0.0, "14 Å": 0.01}}, "PBEsol": {"oxide_edges_nearest_the_defect_in_the_clean_stack_eV": {"valence": -3.63, "conduction": 0.34}, "bader_charges": {"O357": -1.4, "Ti92": 1.69, "Ti55": 1.71, "Ti97": 1.73, "Ti50": 1.66, "Ti93": 1.67, "Ti54": 1.72}, "their_changes_from_the_clean_stack": {"Ti92": -0.03, "Ti55": -0.01, "Ti97": -0.01, "Ti50": -0.02, "Ti93": -0.03, "Ti54": -0.02}, "spin_on_the_near_atoms_muB": 0.0, "shift_of_the_oxide's_bands_eV_by_distance_from_that_interface": {"4 Å": 0.01, "6 Å": 0.01, "9 Å": 0.0, "12 Å": 0.0, "14 Å": 0.0}}}, "run_times": ["survey of an interstitial's places with the learned potential PET-MAD (357 atoms): 488 s on 16 vCPUs (AMD EPYC).", "search of the defect's forms with the learned potential PET-MAD (357 atoms): 572 s on 16 vCPUs (AMD EPYC).", "relaxation with r²SCAN, 8 runs (356 to 357 atoms): 173 to 5,204 s each on 32 vCPUs (AMD EPYC, Intel Xeon).", "single point with r²SCAN, 2 runs (356 to 357 atoms): 2,931 to 3,503 s each on 32 vCPUs (AMD EPYC).", "relaxations with a learned potential, and not DFT (357 atoms): 12 s on one shared H100.", "single point with r²SCAN (356 atoms): 140 s on one H200.", "single point with r²SCAN (357 atoms): 113 s on one H100.", "single point with HSE06, 2 runs (356 to 357 atoms): 2,954 to 3,213 s each on one H200.", "single point with LAK, 2 runs (356 to 357 atoms): 3,915 to 7,056 s each on 32 vCPUs (AMD EPYC).", "single point with PBEsol, 2 runs (356 to 357 atoms): 675 to 1,164 s each on 32 vCPUs (AMD EPYC, Intel Xeon)."]}